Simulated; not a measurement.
{"formula": "SrZnSnF6", "space_group": "P312", "property": "large polarons", "method": {"name": "r²SCAN, by Fröhlich's model and Feynman's solution of it, from the band masses, the Born charges and the vibrations at Γ", "program": "dft", "known_error": "In our tests on six simple semiconductors and halides, the electrons' coupling lay within 20% of the value that follows from measurements in five (listed by Devreese, arXiv:cond-mat/0004497) and was half of it in CuCl (whose measured phonon we took from memory), and holes, edges of d or f bands and compounds of Pb, Bi or Po weren't tested."}, "notes": ["Spin–orbit coupling is left out. Where an edge is made of the levels of Sn, other than s levels, it can change that carrier's mass severalfold, and the other values change with the mass.", "Masses are in electron masses, at the polar phonons' energy from each band edge, and α is the Fröhlich coupling. The model leaves out short-range forces, which can trap a carrier whatever its α.", "Here k is in the reciprocal vectors of the cell that is given.", "The remaining notes are on the crystal's structure and ground state.", "The gap of a halide in r²SCAN is typically 25 to 35% too narrow, by our tests."], "caution": "Some of these results are doubtful; see the notes after them.", "structure": {"cell": {"a": 5.808, "c": 4.974}, "sites": [["Sr", "1a", 0, 0, 0], ["Zn", "1c", "1/3", "2/3", 0], ["Sn", "1f", "2/3", "1/3", 0.5], ["F", "6l", 0.0329, 0.3791, 0.2282]], "relaxed_in": "r²SCAN", "starting_structure": "a calculated one from the Alexandria database"}, "values": {"electron_frohlich_coupling": null, "electron_polaron_binding_meV": null, "electron_polaron_mass_m_e": null, "hole_frohlich_coupling": null, "hole_polaron_binding_meV": null, "hole_polaron_mass_m_e": null, "mean_longitudinal_polar_phonon_meV": null}, "ground_state": {"method": "r²SCAN", "program": "dft", "energy_above_hull_meV_per_atom": 151, "magnetic_order": "none"}, "notes_on_the_results": {"notes": ["A vibration at Γ is imaginary, at 79i cm⁻¹, so the crystal would distort. That vibration's kinetic energy is 70% F and 22% Sr.", "ε∞ is 2.68. What follows is for the undistorted crystal, and leaves out any vibration that stays imaginary with the long wave's own field. By the others, 1/ε∞ − 1/ε₀, as a mean over directions, is 0.373. The longitudinal polar modes that screen most lie between 17 and 52 meV. One mean stands for them only roughly. Of all this, only ε∞ counts as a value.", "Electrons, at A: the conductivity mass is 0.69, and α uses ⟨√m⟩² = 0.69. Summed over the polar modes, α is 6.36, and with a mean phonon of 35 meV the length √(ħ/2mω) is 12.5 Å. The polaron is bound by 255 meV, and its mass is 6.4. The polaron's binding and mass are unsure, since so strongly coupled a carrier may well trap itself and hop, which a large polaron's model doesn't describe. None of these numbers for the electrons counts as a value, since the crystal would distort.", "Holes, at a point near k = (0.66, −0.32, 0.28): the conductivity mass is 1.3, and α uses ⟨√m⟩² = 1.3. Summed over the polar modes, α is 8.61, and with a mean phonon of 35 meV the length √(ħ/2mω) is 9.3 Å. The polaron is bound by 380 meV, and its mass is 61. The polaron's binding and mass are unsure, since so strongly coupled a carrier may well trap itself and hop, which a large polaron's model doesn't describe. None of these numbers for the holes counts as a value, since the crystal would distort."]}, "run_times": {"this_property": ["r²SCAN DFPT Γ-point phonons, permittivity and Born charges with their ground state (9 atoms, 80 k-points, further k-points of its own for the field's response): 13 s on 16 vCPUs (Intel Xeon).", "r²SCAN single point with band energies, 2 runs (9 atoms, 80 k-points): 5 s (bands at 1 k-point) and 7 s (bands at 56 k-points) on 4 vCPUs (AMD EPYC).", "r²SCAN single point with band energies (9 atoms, 80 k-points, bands at 197 k-points): 11 s on 16 vCPUs (Intel Xeon).", "Together these used 7.2 vCPU-minutes."]}}